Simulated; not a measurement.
{"formula": "La2Ce3PuN6", "space_group": "C2/m", "property": "magnetic ground state among collinear orders", "method": {"name": "r²SCAN", "program": "dft", "known_error": "On compounds of Ce, Yb and the actinides in our tests, it told rightly whether a magnet has a net moment or is an antiferromagnet in 29 of 41, and gave moments to 30 of 43 that have no magnetic order."}, "notes": ["The moments are spins alone, and a site's is that within a sphere whose radius is about 0.4 of its atom's shortest bond.", "A label such as Ce1 counts that element's sites, in the structure's order.", "The values with spin–orbit coupling rest on a further run, with no atom moved and the spins started along c. All the others leave it out. A small change in an actinide's spin doesn't show that the coupling matters little.", "r²SCAN leaves the 4f electron of trivalent Ce at the Fermi level, which can make an insulator a metal. A partly filled 4f shell has several states in r²SCAN, and a calculation can end in one that is up to 0.1 eV per atom above the lowest.", "A partly filled 5f shell has several states in r²SCAN, and a calculation can end in one that is up to 0.1 eV per atom above the lowest, with another gap and another ranking of the magnetic orders. In our tests, r²SCAN's volumes for metals with moments on plutonium ran from 6% too small to 10% too large.", "The moments on plutonium are the spins alone, without the orbital moment, which opposes the spin and is usually as large or larger. The real moments on plutonium, and their order, may be quite different, and in many such metals they vanish. With five 5f electrons plutonium's real moment is about 1 μB at most, and with six it is zero, so a larger spin here doesn't mean a larger real moment.", "DFT can miss strong correlation in the 5f bands of plutonium, so the real states at the Fermi level may be quite different.", "r²SCAN can give a metal moments that are too large, or that the real one lacks, and can choose the wrong order.", "The moment on Ce is the spin alone, without the orbital moment, which opposes the spin and is usually larger."], "caution": "Some of these results are doubtful; see the notes after them.", "structure": {"cell": {"a": 6.269, "b": 10.863, "c": 6.285, "beta": 109.4}, "sites": [["La", "4g", 0, 0.1668, 0], ["Ce", "2c", 0, 0, 0.5], ["Ce", "4h", 0, 0.3349, 0.5], ["Pu", "2b", 0, 0.5, 0], ["N", "4i", 0.2702, 0, 0.2631], ["N", "8j", 0.245, 0.3422, 0.2607]], "relaxed_in": "r²SCAN", "starting_structure": "a calculated one from the Alexandria database"}, "values": {"magnetic_order": "antiferromagnetic", "kind_of_order_is_decided_in_this_method": false, "net_moment_μB_per_formula_unit": 0.0, "site_moments_μB": {"La": [0.03, -0.03], "Ce1": [0.46, -0.46], "Ce2": [0.47, -0.47], "Pu": [4.27, -4.27], "N1": [0.07, -0.07, 0.02, -0.02], "N2": [0.07, -0.07, 0.01, -0.01]}, "with_spin_orbit": {"sizes_of_spin_moments_μB": {"Ce": 0.45, "Pu": 4.04}}, "without_it_on_the_same_k_points": {"sizes_of_spin_moments_μB": {"Ce": 0.47, "Pu": 4.27}}, "list_of_orders": [{"order": "the ground state's order (spins opposed in 1/4 of the Pu–Pu pairs at 6.27 Å, all at 7.25 Å and none of the Ce1–Ce2 pairs at 3.64 Å)", "energy_meV_per_magnetic_atom": -7.0}, {"order": "spins opposed in half of the Pu–Pu pairs at 6.27 Å, none at 7.25 Å and all of the Ce1–Ce2 pairs at 3.64 Å", "energy_meV_per_magnetic_atom": -2.7}, {"order": "parallel spins", "energy_meV_per_magnetic_atom": 0}]}, "ground_state": {"method": "r²SCAN", "program": "dft", "energy_above_hull_meV_per_atom": 16}, "notes_on_the_results": {"notes": ["By their coarse meshes of k-points, the list's energies can be several meV off.", "The magnetic order is undecided, since the lowest states are too close to rank with confidence. One of them has a net moment of 6.8 μB per formula unit, and the values are for another. Spins are opposed in 1/4 of the Pu–Pu pairs at 6.27 Å and in all at 7.25 Å. The spins form alternating (001) layers, 5.9 Å apart.", "This is the lowest state found from 20 collinear starts. The list's distances and energies, per Pu, are from rougher runs with fewer k-points, on the structure relaxed from parallel spins. With the full k-points, and relaxed only where that promised a gain, this state lies 2.5 meV per Pu below parallel spins. Relaxing this order promised next to no gain, so its structure is the one to which the parallel start relaxed. The list leaves out further states, from +8.3 up."]}}